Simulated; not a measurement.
{"formula": "Ti6CrBi2", "space_group": "P-62m", "property": "plasma frequency and Fermi velocity", "method": {"name": "r²SCAN", "program": "The DFT code and BoltzTraP2 26.3.1", "known_error": "In our tests on 28 metals, its plasma frequencies missed the measured ones by 13% in the median and were mostly too high, most of all in the magnets Fe and FeSn, at 1.7 and 2.6 times the measured."}, "notes": ["BoltzTraP2 interpolated the bands from 110 irreducible k-points. The sums over the Fermi surface are at 300 K, without spin–orbit coupling. The plasma frequency is Drude's, unscreened. All electrons are taken to have one mean free path λ, which isn't calculated. Correlations that make electrons heavier are left out.", "These are the figures of the magnetic order that is given, and can change much with that order.", "The remaining notes are on the crystal's structure and ground state.", "r²SCAN puts the magnetic metals Cr, Fe and Co too low in energy beside many of their compounds, so one that has been made can seem unstable, most of all where that element is among its competing phases.", "A non-collinear magnetic order, of which none was calculated, may be lower.", "r²SCAN can give a metal moments that are too large, or that the real one lacks, and can choose the wrong order."], "caution": "The crystal's structure or ground state is in some doubt; see the notes after the results.", "structure": {"cell": {"a": 7.493, "c": 3.481}, "sites": [["Ti", "3f", 0.3684, 0, 0], ["Ti", "3g", 0.7605, 0, 0.5], ["Cr", "1a", 0, 0, 0], ["Bi", "2d", "1/3", "2/3", 0.5]], "relaxed_in": "r²SCAN", "starting_structure": "a calculated one from the Open Quantum Materials Database"}, "values": {"plasma_frequency_eV": 1.31, "rms_fermi_velocity_1e5_m_per_s": 1.28, "resistivity_times_mean_free_path_1e-16_ohm_m2": 39.8, "lowest_plasma_frequency_eV": 1.25, "highest_plasma_frequency_eV": 1.43, "resistivity_times_mean_free_path_along_best_axis_1e-16_ohm_m2": 33.8, "resistivity_times_mean_free_path_along_worst_axis_1e-16_ohm_m2": 43.6}, "ground_state": {"method": "r²SCAN", "program": "dft", "energy_above_hull_meV_per_atom": 77, "magnetic_order": "antiferromagnetic"}, "notes_on_the_results": {"notes": ["The plasma frequency is 1.25 eV in the ab plane and 1.43 along c, with a root mean square of 1.31. On their own k-mesh, these sums have 0.76 states per eV and atom at the Fermi level.", "The resistivity times λ is 43.6 × 10⁻¹⁶ Ω m² in the ab plane and 33.8 along c, with a harmonic mean of 39.8.", "The remaining notes are on the crystal's structure and ground state.", "In its magnetic order, a distortion strains the crystal by up to 0.4% and shifts atoms by up to 0.03 Å, which is averaged out in the structure that is given."]}, "run_times": {"this_property": ["r²SCAN single point with band energies, 3 runs (18 atoms, 245 k-points, spin-polarised): from 60 s (bands at 48 k-points) to 4.5 min (bands at 320 k-points) on 16 vCPUs (AMD EPYC), summing to 6.6 min.", "BoltzTraP2, band interpolation and Boltzmann transport, 2 runs (18 atoms, 24 bands): 6 s (48 irreducible k-points) and 7 s (110 irreducible k-points) on 4 vCPUs (AMD EPYC).", "Together these used 1.8 vCPU-hours."]}}